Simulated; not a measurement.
{"formula": "CaAl2SiO6", "space_group": "P2/c", "property": "effective masses", "method": {"name": "r²SCAN without spin–orbit coupling or phonons, as the bare bands' conductivity masses, averaged over each edge's carriers at 300 K", "program": "The DFT code and BoltzTraP2 26.3.1", "known_error": "We have no test on bands as narrow as its holes', whose masses depend strongly on the functional, and whose real carriers often hop as small polarons, while in our tests the electrons' masses of 12 semiconductors were 8% off HSE06's."}, "notes": ["A carrier's mass is the harmonic mean over directions.", "The distance to the next band is the least at one k-point, among the states within 0.1 eV of the edge.", "Values are capped at 50 mₑ. A heavier mass is only rough, and the interpolation's noise can make it far too light.", "The remaining notes are on the crystal's structure and ground state.", "The gap in r²SCAN is typically 20 to 30% too narrow, by our tests."], "structure": {"cell": {"a": 5.275, "b": 8.659, "c": 9.599, "beta": 105.65}, "sites": [["Ca", "2e", 0, 0.0575, 0.25], ["Ca", "2f", 0.5, 0.4356, 0.25], ["Al", "2e", 0, 0.6611, 0.25], ["Al", "2f", 0.5, 0.8443, 0.25], ["Al", "4g", 0.3231, 0.1529, 0.0341], ["Si", "4g", 0.1745, 0.3475, 0.4576], ["O", "4g", 0.1185, 0.2759, 0.1046], ["O", "4g", 0.1949, 0.4872, 0.8825], ["O", "4g", 0.2323, 0.1776, 0.8464], ["O", "4g", 0.2638, 0.342, 0.6356], ["O", "4g", 0.303, 0.0212, 0.6164], ["O", "4g", 0.3665, 0.2356, 0.3938]], "relaxed_in": "r²SCAN", "starting_structure": "a calculated one from the Open Quantum Materials Database"}, "values": {"electron_mass_mₑ": 0.46, "electron_masses_by_direction_mₑ": {"at 11° from [101]": 0.42, "along b": 0.47, "at 23° from [10−1]": 0.49}, "electron_density_of_states_mass_mₑ": 0.46, "effective_density_of_conduction_states_at_300_K_per_cm3": 7.7e+18, "conduction_bottom_at": "Γ", "distance_to_the_next_conduction_band_eV": 1.4, "hole_mass_mₑ": 4.7, "hole_masses_by_direction_mₑ": {"at 25° from [101]": 1.6, "at 8° from [10−1]": 33, "along b": "over 50"}, "hole_density_of_states_mass_mₑ": 9.6, "effective_density_of_valence_states_at_300_K_per_cm3": 7.5e+20, "valence_top_at": "Γ", "distance_to_the_next_valence_band_eV": 0.04}, "ground_state": {"method": "r²SCAN", "program": "dft", "energy_above_hull_meV_per_atom": 21, "magnetic_order": "none"}, "notes_on_the_results": {"notes": ["Holes, whose edge lies at Γ: 1.64 mₑ at 25° from [101], 33.2 at 8° from [10−1] and 280 along b, with a harmonic mean of 4.67. Their density-of-states mass, with all bands and valleys, is 9.61 mₑ. At the edge's own wavevector, the next band lies 0.26 eV lower. Among the states within 0.1 eV of the edge, that vertical distance falls to about 0.04 eV."]}, "run_times": {"this_property": ["r²SCAN single point with band energies, 5 runs (40 atoms, 24 k-points): from 15 s (bands at 48 k-points) to 72 s (bands at 320 k-points) on 16 vCPUs, summing to 3.3 min.", "r²SCAN single point with band energies (40 atoms, 24 k-points, bands at 1 k-point): 18 s on 4 vCPUs (AMD EPYC).", "BoltzTraP2, band interpolation and Boltzmann transport (40 atoms, 5 bands, 563 irreducible k-points): 7 s on 4 vCPUs (Intel Xeon).", "Together these used 55 vCPU-minutes."]}}